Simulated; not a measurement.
{"fragment": "F", "formula": "F", "covered_by": "F*, 30 in the cell, or 19.6 a nm²", "face": "TaSi₂(10-12)", "about": "Part of a network of reactions for the thermal atomic layer deposition of TaSi2 on itself. The slab was cut from the crystal at rev-vdW-DF2's lattice (a = 4.800, c = 6.586 Å), and is 7.6 Å thick, with its lowest 52% of atoms held and Si outermost. In rev-vdW-DF2 it had the lowest surface energy of 24 endings of 6 low-index faces that aren't polar, each in its smallest cell, at chemical potentials midway between those of the film's equilibria with its two neighbouring solids. In rev-vdW-DF2's tests of this slab with Cl, CO and an adatom, a finer k-mesh than the energies' moved an energy of adsorption by up to 0.009 eV (0.6%), a wider cell (where the site was the same) by 0.01 eV (0.7%), and more held layers by 0.06 eV (3.8%), where the percentages are of those energies' mean size.", "method": "Plane-wave PAW DFT in our DFT code. rev-vdW-DF2 made the structures and vibrations, from starts that learned potentials proposed, and r²SCAN+rVV10, optB88-vdW and RPBE are single points on those structures. optB88-vdW is close kin to rev-vdW-DF2, so their agreement shows little. RPBE has no dispersion, so it binds large fragments too weakly, to the slab and to each other. A star marks what is adsorbed. Energies are electronic, with no zero-point energy unless they say so. PET-MAD ran with D3 dispersion. The slab is Ta27Si60, with its lowest 45 atoms held, in a cell of 1.53 nm² by 22.5 Å, with a dipole correction. Its k-mesh is 2×2 shifted for structures and 3×3 shifted for energies, which are extrapolated from a Gaussian smearing of 0.2 eV. Each energy had a search for lower electronic states. rev-vdW-DF2's also tested for a magnet, and the other methods have spin only where it found one. In a bond or a structure the slab's atoms are marked (s) and the layer's (l), and z is from the slab's highest atom under the layer alone. Atoms count as bonded within 1.22 times the sum of their covalent radii plus 0.1 Å, and hollows of different stacking aren't told apart. Wavenumbers are with the slab held still, so by the reduced mass the stretch of a bond to one of its atoms is too low, by up to about half where that atom is much the lighter. The layer is held still too, so the stretch of a heavy atom's bond to one of its light atoms can be several times too low. The layer's copies are spectators, and whatever the equation names is added to them. Every structure has that same count, which stay whole on the slab but are arranged anew, and its energy is taken against the layer alone, as its own search arranged it, which needn't be the lowest way. What is added can squeeze the spectators into the rest of a small cell, which can cost more than on a wide face at this coverage. Only a metal atom that is added, bare or in a complex, may bond to spectators, and not if one of its ligands is their like. Any other bond to one counts as another species, and so as another step. Whether such a layer would form, or last at a process's temperature, isn't tested here.", "the_layer_alone_in_rev-vdW-DF2": {"copies_by_their_bonds": {"F to 1 Si": 17, "F to 1 Si and 1 Ta": 13}, "it_rebuilds_the_face": "It moves atoms of the slab by up to about 1.5 Å."}, "known_errors": ["Against 9 binding energies of H, O and small molecules on Ru, Rh and Ir, derived from measurements, the mean absolute error was 0.33 eV (29% of the mean size) in rev-vdW-DF2, 0.49 (43%) in r²SCAN+rVV10, 0.33 (29%) in optB88-vdW and 0.29 (25%) in RPBE. In rev-vdW-DF2, all of them were too strong. RPBE's error is mostly that of NH₃ and two alkanes, which it binds too weakly or not at all. In rev-vdW-DF2, 7 differences between them of over 0.2 eV (0.61 on average) were 25% off, and 100% had the right sign. So rev-vdW-DF2 missed our pass mark (0.2 eV and 25%, with differences under 50% off and 85% right in sign). Trends between faces are barely tested. No measured case had a halogen, a precursor or a large ligand, or was on Mo or a compound.", "That check is of clean faces. Among spectators only two values were checked, water's binding among O on Ru and CO's barrier to burning among O on Rh (with 0.44 of a layer, against the measured 0.5), and the mean absolute error was 0.18 eV (20% of the mean size) in rev-vdW-DF2, 0.33 (37%) in r²SCAN+rVV10, 0.18 (21%) in optB88-vdW and 0.27 (30%) in RPBE. These are too few for a pass.", "A lower arrangement may exist. A fragment that is no step's reactant has seldom had such a start.", "Of 161 random states and tops on covered faces, a search twice as long from another seed found one lower by over 0.1 eV for 29 (18%), by 1.12 eV at most, and only a higher one for 25. It found one for 1 of the 2 that had none.", "In 14 random cases with no spin in the narrower cells, VASP's r²SCAN+rVV10 gave the saddles' heights over their two ends within 0.008 eV of this program's on average (1.0% of their mean size), and 0.04 eV at worst."], "search": "The learned potential PET-MAD relaxed 118 starts, and then 64 changes to the lowest. Some were set aside, as one of the slab's atoms left its site (55 starts). Another learned potential relaxed the lowest again. DFT relaxed 3 of the proposed structures.", "reaction": "F(g) → F*", "its_energy_eV": {"covered": {"rev-vdW-DF2": -5.23, "r²SCAN+rVV10": -5.2, "optB88-vdW": -5.27, "RPBE": -4.59, "range": "0.68 eV, 13% of their mean size (0.07 eV without RPBE)", "signs": "agree"}, "clean": {"rev-vdW-DF2": -5.09, "r²SCAN+rVV10": -4.93, "optB88-vdW": -5.09, "RPBE": -4.71}}, "rise_from_the_clean_face_eV": {"rev-vdW-DF2": -0.13, "r²SCAN+rVV10": -0.27, "optB88-vdW": -0.19, "RPBE": 0.11, "range": "0.38 eV, 217% of their mean size (0.14 eV without RPBE)", "signs": "differ, but only by RPBE's"}, "in_rev-vdW-DF2": {"bonded": "F to 1 Si", "bonded_on_the_clean_face": "F to 1 Si", "bonds_to_the_slab_Å": {"F1–Si(s)": [1.6]}, "bader_charge_e": -0.83, "work_function_eV": {"the_layer_alone": 6.16, "with_it": 6.21}, "to_the_nearest_spectators_Å": ["F1–F(l) 2.47", "F1–F(l) 2.55", "F1–F(l) 2.61"], "structure_Å": "F1 0.00 0.00 1.47; Si(s) 0.80 -0.22 0.10; F(l) 2.32 -0.13 0.63; F(l) 0.62 -1.93 -0.08; F(l) -2.19 -1.29 0.90"}, "notes_on_the_results": {"doubts": ["F*, with the layer, moves an atom of the slab by about 1.77 Å, so it doesn't simply lie on the face as that was cut."]}, "run_times": ["a search for a fragment's layers with the learned potential PET-MAD (123 atoms): 4,101 s on 16 vCPUs (AMD EPYC).", "anneals by molecular dynamics, and relaxations with a learned potential, and not DFT (117 atoms): 103 s on one shared H100.", "relaxations with a learned potential, and not DFT, 2 runs (117 to 118 atoms): 1 to 5 s each on one shared H100.", "rev-vdW-DF2 relaxation of a slab in our DFT code, 8 runs (117 to 118 atoms): 103 to 678 s each on 16 vCPUs (AMD EPYC, Intel Xeon).", "rev-vdW-DF2 single point on a slab in our DFT code, with a search for lower electronic states, 5 runs (117 to 118 atoms): 31 to 483 s each on 16 vCPUs (AMD EPYC, Intel Xeon).", "a search for a fragment's poses with the learned potential PET-MAD (88 atoms): 52 s on 16 vCPUs (AMD EPYC).", "a search for a fragment's poses among spectators with the learned potential PET-MAD (118 atoms): 2,146 s on 16 vCPUs (Intel Xeon).", "r²SCAN+rVV10 single point on a slab in our DFT code, with a search for lower electronic states, 3 runs (117 to 118 atoms): 166 to 244 s each on 16 vCPUs (AMD EPYC, Intel Xeon).", "optB88-vdW single point on a slab in our DFT code, with a search for lower electronic states, 3 runs (117 to 118 atoms): 56 to 78 s each on 16 vCPUs (AMD EPYC, Intel Xeon).", "RPBE single point on a slab in our DFT code, with a search for lower electronic states, 3 runs (117 to 118 atoms): 51 to 106 s each on 16 vCPUs (AMD EPYC, Intel Xeon).", "rev-vdW-DF2 force constants of an adsorbate by finite differences in our DFT code (118 atoms): 110 s on 16 vCPUs (AMD EPYC)."]}